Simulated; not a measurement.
{"formula": "Ba2ZnWO6", "space_group": "Fm-3m", "property": "Seebeck coefficient against doping and temperature", "of": {"carriers": "electrons"}, "method": {"name": "Boltzmann equation at a constant relaxation time, on r²SCAN's bands with spin–orbit coupling", "program": "The DFT code and BoltzTraP2 26.3.1"}, "notes": ["BoltzTraP2 interpolated the bands from 86 k-points that symmetry leaves distinct, and misses further points near the edges by about 2 meV.", "Each mass is that of one parabolic band with as many electrons and the same conductivity or Seebeck coefficient.", "While one sign of carrier conducts, the coefficient depends on how the relaxation time changes with energy, and not on its length. The second set of values has scattering in proportion to the density of states, which in doped crystals missed measurements by more, nearly always falling short, and sometimes had the wrong sign.", "Doping only moves the Fermi level in the static crystal's bands, which is crude at 10²¹ per cm³. Phonon drag and polarons are left out, and whether the crystal can be so doped or so heated isn't calculated.", "The remaining notes are on the crystal's structure and ground state.", "In a wide-gap oxide of Ti, V, Nb, Ta, Mo or W, the gap in r²SCAN is typically 0 to 15% below the measured edge of absorption, by our tests."], "caution": "Some of these results are doubtful; see the notes after them.", "structure": {"cell": {"a": 8.126}, "sites": [["Ba", "8c", 0.25, 0.25, 0.25], ["Zn", "4a", 0, 0, 0], ["W", "4b", 0.5, 0.5, 0.5], ["O", "24e", 0.2627, 0, 0]], "relaxed_in": "r²SCAN", "starting_structure": "a calculated one from the Materials Project"}, "values": {"net_doping_per_cm3": [1e+18, 1e+19, 1e+20, 1e+21], "seebeck_coefficient_microvolt_per_K": {"300 K": [-667, -469, -275, -107], "600 K": [-751, -553, -355, -165], "900 K": [-791, -593, -395, -199]}, "seebeck_coefficient_with_scattering_by_density_of_states_microvolt_per_K": {"300 K": [-610, -412, -220, -62], "600 K": [-695, -497, -300, -112], "900 K": [-743, -545, -347, -152]}, "conductivity_over_relaxation_time_1e18_per_ohm_m_s": {"300 K": [0.016, 0.16, 1.5, 14], "600 K": [0.012, 0.12, 1.2, 11], "900 K": [0.0091, 0.091, 0.9, 8.2]}, "fermi_level_above_the_conduction_band_bottom_eV": {"300 K": [-0.14, -0.08, -0.01, 0.08], "600 K": [-0.33, -0.21, -0.09, 0.04], "900 K": [-0.56, -0.38, -0.2, -0.01]}, "conductivity_mass_in_electron_masses": {"300 K": [1.8, 1.8, 1.8, 2.0], "600 K": [2.3, 2.3, 2.3, 2.5], "900 K": [3.1, 3.1, 3.1, 3.4]}, "seebeck_mass_in_electron_masses": {"300 K": [3.8, 3.8, 3.9, 3.9], "600 K": [3.7, 3.7, 3.7, 3.5], "900 K": [3.3, 3.3, 3.3, 3.2]}, "highest_power_factor_over_relaxation_time_1e10_W_per_m_K2_s": {"300 K": 17, "600 K": 30, "900 K": 32}, "doping_at_that_power_factor_per_cm3": {"300 K": 6e+20, "600 K": 9e+20, "900 K": 1e+21}, "seebeck_coefficient_at_that_power_factor_microvolt_per_K": {"300 K": -141, "600 K": -177, "900 K": -199}, "gap_of_these_bands_eV": 3.35}, "ground_state": {"method": "r²SCAN", "program": "dft", "energy_above_hull_meV_per_atom": 0, "magnetic_order": "none"}, "notes_on_the_results": {"notes": ["The bands have a gap of 3.35 eV, against a gap of 3.43 eV without spin–orbit coupling.", "Within 0.3 eV of their bottom, the conduction bands have minima at X (3 valleys) and at Γ (one valley, 0.24 eV higher). Valleys with a barrier of under 15 meV between them count as one.", "The highest power factor is sought among the dopings of 10¹⁷ to 10²¹ per cm³ that give the coefficient the carriers' own sign, and leave the Fermi level within 0.5 eV of the gap. At 900 K it is still rising at one of those limits."], "on_the_method": {"known_error": "In our only tests with gaps over 1 eV in r²SCAN, on three oxides and TiCoSb, whose gaps reach 2.2 eV, it fell short of all 14 measured coefficients, typically by a third."}}, "run_times": {"this_property": ["r²SCAN+SOC single point with band energies, 2 runs (10 atoms, 4×4×4 k-mesh): 11 s (bands at 3 k-points) and 20 s (bands at 20 k-points) on 4 vCPUs.", "r²SCAN+SOC single point with band energies (10 atoms, 4×4×4 k-mesh, bands at 103 k-points): 16 s on 16 vCPUs (AMD EPYC).", "BoltzTraP2, band interpolation and Boltzmann transport (10 atoms, 11 bands, 86 irreducible k-points): 10 s on 4 vCPUs (AMD EPYC).", "BoltzTraP2, band interpolation and search for valleys (10 atoms, 11 bands, 86 irreducible k-points): 4 s on 4 vCPUs (AMD EPYC).", "Together these used 7.3 vCPU-minutes."]}}